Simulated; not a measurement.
{"formula": "CoC6O2N6H8", "space_group": "C2/m", "property": "electronic permittivity and Born charges", "method": {"name": "HSE06 perturbation theory, with the ions held, on the structure from r²SCAN+rVV10, in its magnetic order", "program": "dft", "known_error": "In our tests of HSE06 on 15 magnetic insulators, beside four in which it gave no value or didn't finish, the electronic permittivity was typically 6% from the measured one, and no crystal's mean error was much over 10%, except in two compounds of Eu, whose values were 20 and 51% too high, but no tested crystal was molecular or hydrogen-bonded or was made of layers or chains."}, "notes": ["The indices and the reflectance, at normal incidence, hold well below the gap and above the vibrations, and the polarisability is by Clausius and Mossotti's relation. A single permittivity is a mean over directions, and the single index and the reflectance follow from the mean electronic permittivity. The principal indices are listed lowest first, and the birefringence is their spread.", "Tensors have x along a and y in the plane of a and b, and a Born tensor is that of the atom at its site's listed position, with a row for each direction of the field. An element's sites are numbered in the structure's order.", "The structure's stability wasn't tested in HSE06.", "The remaining notes are on the crystal's structure and ground state.", "Without a U, the gap in r²SCAN+rVV10 of a compound with moments on an open d shell can be several times too narrow.", "r²SCAN+rVV10 can choose the wrong magnetic order, or give one to a crystal that really has none."], "caution": "Some of these results are doubtful; see the notes after them.", "structure": {"cell": {"a": 11.84, "b": 7.31, "c": 6.358, "beta": 120}, "sites": [["Co", "2a", 0, 0, 0], ["C", "4i", 0.23, 0, 0.8824], ["C", "8j", 0.0838, 0.3456, 0.3516], ["O", "4i", 0.1853, 0, 0.0535], ["N", "4i", 0.3763, 0, 0.5326], ["N", "8j", 0.0533, 0.2012, 0.2634], ["H", "4i", 0.1444, 0, 0.7016], ["H", "4i", 0.2581, 0, 0.222], ["H", "8j", 0.2119, 0.3774, 0.0946]], "relaxed_in": "r²SCAN+rVV10", "starting_structure": "a measured one from the Crystallography Open Database"}, "values": {"electronic_permittivity": 2.63, "refractive_index": 1.62, "principal_refractive_indices": [1.48, 1.559, 1.811], "birefringence": 0.331, "reflectance_below_the_gap": 0.056, "electronic_polarisability_Å3_per_formula_unit": 20.1, "electronic_permittivity_tensor": [[2.19, 0, 0], [0, 3.28, 0], [0, 0, 2.43]], "born_charges_e": [{"site": "Co", "mean": 2.29, "tensor": [[2.36, 0, 0.18], [0, 2.79, 0], [0.11, 0, 1.71]]}, {"site": "C1", "mean": 0.47, "tensor": [[0.66, 0, -0.51], [0, 0.22, 0], [-0.46, 0, 0.54]]}, {"site": "C2", "mean": 1.21, "tensor": [[0.38, 0.15, 0.02], [0.22, 2.69, 1.15], [0.02, 0.88, 0.57]]}, {"site": "O", "mean": -1.19, "tensor": [[-1.34, 0, 0.22], [0, -0.8, 0], [0.12, 0, -1.42]]}, {"site": "N1", "mean": -1.63, "tensor": [[-0.39, 0, -0.12], [0, -3.26, 0], [-0.13, 0, -1.24]]}, {"site": "N2", "mean": -0.98, "tensor": [[-0.55, -0.04, 0], [-0.07, -1.7, -0.54], [0, -0.38, -0.68]]}, {"site": "H1", "mean": 0.08, "tensor": [[0.06, 0, -0.01], [0, 0.2, 0], [-0.06, 0, -0.01]]}, {"site": "H2", "mean": 0.67, "tensor": [[0.25, 0, 0.24], [0, 0.35, 0], [0.3, 0, 1.4]]}, {"site": "H3", "mean": -0.01, "tensor": [[-0.04, -0.11, 0.03], [-0.09, -0.03, -0.06], [0.07, -0.01, 0.05]]}]}, "ground_state": {"method": "r²SCAN+rVV10", "program": "dft", "energy_above_hull_meV_per_atom": 290, "magnetic_order": "ferromagnetic", "kind_of_order_is_decided_in_this_method": false}, "notes_on_the_results": {"notes": ["Where the gap without exact exchange is narrow or closed, as it is here, HSE06's electronic permittivity can be far off.", "The remaining notes are on the crystal's structure and ground state.", "Its volume ends 6% smaller than in the measured structure from which it began. The calculation leaves out thermal and zero-point expansion.", "The magnetic order is undecided, since the lowest states are too close to rank with confidence.", "The gap depends on the order: in r²SCAN+rVV10 and on the same k-points, another state, with opposed spins and no net moment, has a gap that is 0.27 eV wider."]}, "run_times": {"this_property": ["HSE06 single point (23 atoms, 24 k-points, spin-polarised): 29 s on 16 vCPUs (Intel Xeon).", "HSE06 DFPT permittivity and Born charges with their ground state (23 atoms, 24 k-points, further k-points of its own for the field's response, spin-polarised): 3.8 min on 32 vCPUs (Intel Xeon).", "Together these used 2.2 vCPU-hours."]}}